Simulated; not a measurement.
{"formula": "NbN", "space_group": "Fm-3m", "property": "the elastic constants, and the bulk, shear and Young's moduli", "method": {"name": "small strains, starting from the crystal as relaxed in optB88-vdW", "program": "VASP 6.6.1", "run_in": "optB88-vdW", "as_run": ["VASP strained the relaxed crystal, in optB88-vdW."], "in_general": "The cell is strained slightly along each independent direction, its atoms are relaxed, and the elastic constants are read from the stresses, in the ground state's own method and magnetic order. The moduli are Hill's means for a dense polycrystal at 0 K. They say how a perfect crystal gives at first, and nothing of when it yields or breaks. Our DFT code, VASP or ABINIT gives the forces and stresses, and our own scripts fit the constants to them. Outside our DFT code they also relax the atoms, and they correct VASP's stress for its cutoff."}, "notes": ["VASP strained the relaxed crystal, in optB88-vdW."], "caution": "Some of these results are doubtful; see the notes after them.", "structure": {"cell": {"a": 4.426}, "sites": [["Nb", "4a", 0, 0, 0], ["N", "4b", 0.5, 0.5, 0.5]], "relaxed_in": "optB88-vdW", "starting_structure": "a measured one from the Crystallography Open Database"}, "values": {"bulk_modulus_in_GPa": 311, "shear_modulus_in_GPa": 126, "Young's_modulus_in_GPa": 333}, "notes_on_the_results": {"notes": ["Elastic constants in GPa (atoms relaxed under strains of about 2%): C₁₁ = 675, C₁₂ = 129, C₄₄ = 70.8.", "A polycrystal, by Hill's mean: bulk modulus 311 GPa, shear modulus 126 GPa, Young's modulus 333 GPa, Poisson's ratio 0.32. The crystal is so anisotropic that the mean is only a rough guide, since Reuss's and Voigt's bounds put the shear modulus between 101 and 152 GPa."]}, "run_times": {"this_calculation": ["The learned potential PET-OMat, finite-difference Hessian to precondition DFT's relaxation, 2 runs (2 atoms): 1 s each on 4 vCPUs (AMD EPYC).", "VASP, optB88-vdW relaxation in a fixed cell for the elastic constants, 2 runs (2 atoms, 26×26×26 k-mesh, 1 step): 2.0 to 2.4 min each on 16 vCPUs (AMD EPYC).", "Together these used 70 vCPU-minutes."]}}